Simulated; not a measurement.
{"formula": "Zr3V2Ge3", "space_group": "P6_3/mcm", "property": "relaxed structure and formation energy", "method": {"name": "r²SCAN", "program": "dft", "known_error": "On magnetic metals in our tests, it missed measured formation enthalpies by 0.08 eV per atom and volumes by 2% on average. Its competing phases and elements may have used any of our builds. Put on one zero, their energies agreed within 0.13 meV per atom in nine of ten, but about one magnetic run in fifty ended in another state."}, "notes": ["A learned potential took the relaxation's first steps, and DFT finished it. No distortion of lower symmetry was looked for, except any that an order of spins or orbitals brings, so the crystal may be unstable against one.", "The hull is built from a list of measured and predicted phases of these elements, in the same method. Most of those were relaxed by a learned potential and then loosely by DFT, which in a few left the potential's cell as it was.", "In our tests the cohesive energies of 22 transition metals missed by 0.4 eV per atom on average, and a compound carries its elements' errors in proportion.", "The states at the Fermi level are averaged over about 0.1 eV.", "The formation energy is relative to ω-Zr (lower in r²SCAN than its usual form), bcc V and diamond Ge.", "Our list of phases has no other structure of this formula, so none was compared."], "caution": "Some of these results are doubtful; see the notes after them.", "values": {"formation_energy_eV_per_atom": -0.747, "energy_above_hull_meV_per_atom": 39, "cohesive_energy_eV_per_atom": 5.5, "band_gap_eV": 0.0, "states_at_fermi_level_per_eV_per_atom": 0.41, "unenhanced_sommerfeld_coefficient_mJ_per_K2_per_mol_of_atoms": 0.96, "density_g_per_cm3": 7.05, "volume_Å3_per_atom": 17.47, "magnetic_order": "antiferromagnetic", "kind_of_order_is_decided_in_this_method": true, "net_moment_μB_per_formula_unit": 0.0, "dimensions_of_bonding": 3, "is_polar": false, "nearest_neighbours_Å": {"V–V": 2.65, "Zr–Ge": 2.71}, "neighbours": {"Zr": "5 Ge (2 at 2.71, 1 at 2.74 and 2 at 2.88 Å), 4 V at 3.25 Å and 6 Zr (4 at 3.30 and 2 at 3.41 Å)", "V": "2 V at 2.65 Å, 6 Ge at 2.74 Å and 6 Zr at 3.25 Å", "Ge": "5 Zr (2 at 2.71, 1 at 2.74 and 2 at 2.88 Å), 4 V at 2.74 Å and 2 Ge at 3.11 Å"}, "lowest_mixture_of_other_formulas": [{"formula": "ZrVGe", "space_group": "I4/mmm", "share_of_atoms": 0.625, "formation_energy_eV_per_atom": -0.755, "structure_is_from": "the Materials Project"}, {"formula": "Zr5Ge4", "space_group": "P4_12_12", "share_of_atoms": 0.25, "formation_energy_eV_per_atom": -0.921, "structure_is_from": "the Materials Project"}, {"formula": "Zr2V3Ge4", "space_group": "Pnma", "share_of_atoms": 0.125, "formation_energy_eV_per_atom": -0.672, "structure_is_from": "the Materials Project"}], "energy_above_that_mixture_meV_per_atom": 39}, "structure": {"cell": {"a": 7.799, "c": 5.305}, "sites": [["Zr", "6g", 0.2522, 0, 0.25], ["V", "4d", "1/3", "2/3", 0], ["Ge", "6g", 0.6037, 0, 0.25]], "relaxed_in": "r²SCAN", "before_relaxation": {"source": "a guess, made by putting other elements into a known structure and scaling its cell", "space_group": "P6_3/mcm", "cell": {"a": 7.771, "c": 5.241}, "sites": [["Zr", "6g", 0.2501, 0, 0.25], ["V", "4d", "1/3", "2/3", 0], ["Ge", "6g", 0.6011, 0, 0.25]]}}, "notes_on_the_results": {"notes": ["Only some starts reach its moments, and DFT often gives such a metal moments that the real one lacks, so this one's may not be real."]}, "run_times": {"relaxation_and_ground_state": ["The learned potential PET-OMat, first guess at the structure, which DFT may not use (16 atoms): 11 s on 4 vCPUs (AMD EPYC).", "r²SCAN single point, 10 runs (16 atoms): from 12 s (200 k-points, light settings) to 64 s (200 k-points, spin-polarised, light settings) on 4 vCPUs, summing to 5.8 min.", "r²SCAN single point, 11 runs (spin-polarised): from 12 s (16 atoms, 200 k-points, light settings) to 2.2 min (32 atoms, 144 k-points, light settings) on 16 vCPUs (Intel Xeon), summing to 12 min.", "r²SCAN relaxation, 5 runs (16 atoms, 175 k-points, spin-polarised): from 28 s to 45 s (both of those: 6 steps) on 16 vCPUs (Intel Xeon), summing to 3.0 min.", "r²SCAN single point with band energies (16 atoms, 490 k-points, bands at 144 k-points, spin-polarised): 55 s on 16 vCPUs (Intel Xeon).", "Together these used 4.7 vCPU-hours."]}}